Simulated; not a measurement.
{"molecule": "Zr(OMe)4(CO)", "what": "The cross section and rate for the ionisation of carbonyltetramethoxozirconium by electrons, with its polarisability, in the gas", "formula": "C5H12O5Zr", "ligands": {"OMe": "methoxo", "CO": "carbonyl"}, "about": "Each species is calculated as one molecule in vacuum, in its lowest form found. Molecules are chosen to fill series, and some have never been made.", "series": ["The ions of Zr(CO)X4, in the gas", "The ions of Zr(OMe)4L (L neutral), in the gas"], "method": {"structure": "The lowest form found of the neutral, a singlet, from starts that the learned potential OrbMol-v2 proposed. It was relaxed in ωB97X-D3(BJ), in PySCF.", "cross_section": "The binary-encounter-Bethe (BEB) model of Kim and Rudd (Phys. Rev. A 50, 3954), a formula with no fitted constant, on the binding and kinetic energies of Hartree–Fock orbitals from PySCF 2.15.1. Those are in def2-TZVP. The level with the largest share (98%) of the orbital that ωB97X-D3(BJ)'s ion lacks is moved to ωB97M-V's vertical ionisation energy, as is any that lies above that, and the others keep Hartree–Fock's energies, which are often too deep. The rates depend strongly on those levels, so they're rougher than the peak. It's the total over all the ions that a collision gives, but leaves out excitation followed by autoionisation. Orbitals of like energies are listed together. Atoms beyond Ne have that basis uncontracted, and SBKJC core potentials, after Huo and Kim (Chem. Phys. Lett. 319, 576). Ionisation from those cores is left out.", "on_G₀W₀'s_levels": "The same sum, on ωB97X-D3(BJ)'s orbitals in that basis, with their binding energies from PySCF's G₀W₀ (density-fitted, by analytic continuation), and with no level moved. Each estimates a band of the photoelectron spectrum, without spin–orbit coupling, though beyond about 20 eV a real band often breaks up into satellites. Levels that DFT puts deeper than 40 eV only keep DFT's energies, and are marked so. A level's make-up is Löwdin's, in the free atoms' orbitals.", "dipole_and_polarisability": "ωB97M-V without its VV10 term, in PySCF, with all electrons in x2c-TZVPPall and diffuse functions. The polarisability is the electronic part alone, from the dipole in small static fields."}, "checks_against_measurements": ["On 1 measured peak cross section of a transition metal's compound, BEB on Hartree–Fock's levels is off by 0.30 Å² (2.0%), but that is too few to judge. BEB on G₀W₀'s levels is off by 9.7%.", "The rates, and the cross sections away from the peak, aren't checked.", "On 23 measured first photoelectron bands of transition metals' compounds (mostly closed shells), G₀W₀ is off by a mean of 0.25 eV (2.6%) and at most 0.7 eV, which passes the limit of 5% that was set beforehand. Their deeper levels aren't checked.", "On 16 measured polarisabilities (of hydrides, halides, three metallocenes and OsO4), ωB97M-V is off by a mean of 0.31 Å³ (3.6%), which passes the limit of 6% that was set beforehand, as do its trends. It had no case like this one, so this counts as unchecked."], "vertical_ionisation_energy_eV": {"ωB97M-V": 9.56, "PBE0-D3(BJ)": 8.98, "r²SCAN-D4": 8.49, "B2GP-PLYP-D3(BJ)": 9.44}, "Hartree–Fock_orbitals_[binding_eV,kinetic_eV,electrons]": [[11.4, 54.1, 6, "moved to the ionisation energy"], [11.6, 52.7, 2], [12.0, 49.0, 4], [12.5, 44.9, 4], [15.4, 41.9, 2], [16.3, 42.8, 8], [16.4, 33.9, 4], [16.7, 36.6, 4], [16.8, 43.5, 4], [16.8, 50.3, 2], [17.0, 39.9, 2], [17.7, 52.3, 4], [22.1, 71.9, 2], [24.3, 43.8, 8], [34.8, 69.8, 6], [35.5, 70.8, 2], [41.6, 78.6, 2], [42.2, 42.2, 6], [69.0, 27.7, 2], [307.2, 436.1, 10], [559.3, 794.4, 10]], "BEB_cross_section_Å²": {"10 eV": 0.134, "12 eV": 0.808, "15 eV": 2.64, "20 eV": 6.96, "30 eV": 14.5, "50 eV": 21.6, "70 eV": 23.8, "100 eV": 24.0, "200 eV": 20.0, "500 eV": 12.2, "1000 eV": 7.51}, "its_peak": {"eV": 86, "Å²": 24.2}, "BEB_rate_coefficient_for_Maxwellian_electrons_m³_per_s": {"kT = 2 eV": {"value": 4.7e-16, "with_the_methods'_highest_and_lowest_ionisation_energies": [4.7e-16, 8.1e-16]}, "kT = 3 eV": {"value": 3.8e-15, "with_the_methods'_highest_and_lowest_ionisation_energies": [3.8e-15, 5.4e-15]}, "kT = 5 eV": {"value": 2.6e-14, "with_the_methods'_highest_and_lowest_ionisation_energies": [2.6e-14, 3.1e-14]}, "kT = 10 eV": {"value": 1.5e-13, "with_the_methods'_highest_and_lowest_ionisation_energies": [1.5e-13, 1.6e-13]}}, "on_G₀W₀'s_levels": {"G₀W₀_levels_[binding_eV,kinetic_eV,electrons,make-up]": [[9.9, 57.9, 6, "77% O 2p"], [10.1, 55.9, 2, "72% O 2p"], [10.5, 51.6, 4, "66% O 2p"], [11.1, 46.8, 4, "51% O 2p"], [14.0, 43.4, 2, "39% C 2s, 36% C 2p"], [14.8, 44.7, 2, "38% O 2p, 36% C 2p"], [14.9, 40.2, 6, "41% C 2p, 32% O 2p"], [15.1, 33.7, 8, "46% C 2p, 25% O 2p"], [15.2, 45.4, 4, "43% O 2p, 30% C 2p"], [15.2, 50.8, 2, "52% O 2p, 24% C 2p"], [15.5, 40.5, 2, "35% C 2p, 34% O 2p"], [17.0, 54.2, 4, "69% O 2p, 28% C 2p"], [19.9, 72.7, 2, "63% O 2p, 21% O 2s"], [21.6, 45.8, 8, "35% C 2s, 32% H 1s"], [29.6, 70.6, 8, "61% O 2s"], [35.9, 79.8, 2, "58% O 2s"], [37.0, 41.1, 6, "91% Zr 4p"], [60.5, 27.8, 2, "96% Zr 4s", "DFT's"], [281.1, 435.6, 10, "99% C 1s", "DFT's"], [522.9, 793.8, 10, "100% O 1s", "DFT's"]], "BEB_cross_section_Å²": {"10 eV": 0.0364, "12 eV": 1.17, "15 eV": 3.32, "20 eV": 9.0, "30 eV": 17.5, "50 eV": 25.1, "70 eV": 27.3, "100 eV": 27.2, "200 eV": 22.4, "500 eV": 13.6, "1000 eV": 8.32}, "its_peak": {"eV": 82, "Å²": 27.6}, "BEB_rate_coefficient_for_Maxwellian_electrons_m³_per_s": {"kT = 2 eV": 6e-16, "kT = 3 eV": 4.9e-15, "kT = 5 eV": 3.3e-14, "kT = 10 eV": 1.8e-13}, "agreement": "Its first level, at 9.83 eV, is 3% above ωB97M-V's vertical ionisation energy. Its peak is 14% above that on Hartree–Fock's levels, and its rate at kT = 3 eV is 29% above theirs."}, "in_ωB97M-V": {"dipole_moment_D": 0.86, "mean_polarisability_Å³": 19.0}, "atoms_in_ωB97X-D3(BJ)_Å": "Zr 0.000 0.000 0.000; C -1.880 1.343 2.370; O -1.117 0.932 1.280; H -1.430 2.228 2.855; H -2.905 1.610 2.055; H -1.954 0.541 3.129; C 0.547 2.183 -2.439; O 0.303 1.231 -1.452; H 1.630 2.384 -2.533; H 0.040 3.136 -2.200; H 0.177 1.835 -3.420; C -1.548 -2.629 -1.351; O -0.899 -1.549 -0.757; H -1.773 -3.413 -0.604; H -2.501 -2.314 -1.811; H -0.920 -3.082 -2.139; C 2.837 -0.936 1.424; O 1.747 -0.452 0.706; H 3.523 -1.501 0.766; H 3.408 -0.107 1.880; H 2.511 -1.612 2.237; C -0.608 -2.097 2.014; O -1.031 -3.097 2.316", "run_times": ["ωB97X-D3(BJ) relaxations of a neutral species, with its vibrations, and its single points in four functionals and with spin–orbit coupling, and its ions at that structure, its Hartree–Fock orbitals and its dipole in small fields, in PySCF (23 atoms): 1,823 s on 16 vCPUs (AMD EPYC).", "ωB97X-D3(BJ) single points of a neutral and its cation, with the neutral's Hartree–Fock orbitals and G0W0 levels, in PySCF (23 atoms): 276 s on 16 vCPUs (AMD EPYC)."]}